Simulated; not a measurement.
{"formula": "La3FeSiS7", "space_group": "P6_3", "property": "band gap and magnetic moments under pressure", "method": {"name": "r²SCAN, from cells of slightly less and more volume with the shape and atoms relaxed, at 0 K", "program": "dft", "known_error": "In our tests of r²SCAN on nine mostly stiff crystals without moments, the gap's dE/d ln V was on average 1.0 eV from the measured one and its dE/dP 7 meV per GPa, though a soft crystal's error per GPa can be many times that, and those tests say nothing of a magnet's slopes."}, "notes": ["The remaining notes are on the crystal's structure and ground state.", "r²SCAN can choose the wrong magnetic order, or give one to a crystal that really has none."], "caution": "Some of these results are doubtful; see the notes after them.", "structure": {"cell": {"a": 10.297, "c": 5.836}, "sites": [["La", "6c", 0.1264, 0.3563, 0], ["Fe", "2a", 0, 0, 0.2406], ["Si", "2b", "1/3", "2/3", 0.5826], ["S", "2b", "1/3", "2/3", 0.2226], ["S", "6c", 0.0841, 0.2376, 0.4753], ["S", "6c", 0.1144, 0.5883, 0.7199]], "relaxed_in": "r²SCAN", "starting_structure": "a calculated one from the Materials Project"}, "values": {"gap_slope_with_pressure_meV_per_GPa": -6.9, "gap_slope_with_log_volume_eV": 0.45, "least_direct_gap_slope_with_log_volume_eV": 0.44, "log_moment_slope_with_log_volume": 0.24, "hydrostatic_bulk_modulus_GPa": 65.6}, "ground_state": {"method": "r²SCAN", "program": "dft", "energy_above_hull_meV_per_atom": 44, "band_gap_eV": 0.4, "magnetic_order": "antiferromagnetic"}, "notes_on_the_results": {"notes": ["With 2% less and more volume (steps of 0.02 in ln V), and the shape and atoms relaxed, in the same magnetic order, the pressure changes by +1.38 and −1.25 GPa, which is a bulk modulus of 65.6 GPa. Each 1% of volume changes a by 0.31% and c by 0.39%.", "The r²SCAN gap changes by −8 meV when squeezed and by +10 meV when stretched, so dE/d ln V is 0.45 eV and dE/dP is −6.9 meV per GPa.", "The gap stays direct, so the least direct gap has nearly the same slope.", "The integral of the spin density's size, which is 0.28 μB per atom, changes by −0.48% when squeezed and by +0.47% when stretched, so d ln m/d ln V is 0.24.", "A slope of under 1 eV in the volume is within the method's error, so even its sign is unsure.", "The remaining notes are on the crystal's structure and ground state.", "Started from a learned potential's guess instead, DFT relaxes the crystal into another form, with space group P1 and 22.71 Å³ per atom, which is 7 meV per atom lower, and which the energy above the hull doesn't count.", "Without a U, the gap in r²SCAN of a compound with moments on an open d shell can be several times too narrow."]}, "run_times": {"this_property": ["r²SCAN relaxation in a fixed cell, 7 runs (24 atoms, 112 k-points, spin-polarised): from 40 s (1 step) to 2.1 min (5 steps) on 16 vCPUs (AMD EPYC), summing to 10 min.", "r²SCAN single point with band energies, 3 runs (24 atoms, 112 k-points, bands at 42 k-points, spin-polarised): 60 to 88 s each on 16 vCPUs (AMD EPYC), summing to 3.7 min.", "Together these used 3.7 vCPU-hours."]}}